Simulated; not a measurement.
{"formula": "WMo2", "space_group": "P-1", "property": "optical response and colour of a metal", "method": {"name": "r²SCAN", "program": "dft", "known_error": "In our tests on 21 metals, its reflectance near 633 nm missed the measured one by 4 percentage points in the median, but by 19 to 28 in copper, TiN and AuAl₂, and in an earlier test by 38 in VN."}, "notes": ["The spectrum is that of independent particles, without local fields or spin–orbit coupling. The free electrons' damping isn't calculated, but taken as 0.1 eV. The transitions between bands are smeared by 0.1 eV, and their lifetimes, which would smooth peaks and dips, are left out.", "A reflectance is a flat surface's at normal incidence, and the colour is that of its mirror reflection in daylight. They and ε are means over polarisations. The film is free-standing and has that mean ε, and the sunlight is AM1.5G. The sphere is far smaller than the wavelength, and a value for a range is a mean over photon energy.", "The lowest plasmon is taken as the first energy at which ε₁ rises through zero with an ε₂ under 2, or under 5 if that zero is sharp. The strongest peak of energy loss can lie far higher. Over 8 eV ε₁ often grazes zero, so the plasmon can be many eV wide, and another zero could have counted. Its energy hasn't been tested against measurement."], "values": {"unscreened_plasma_energy_of_free_electrons_eV": 7.85, "least_unscreened_plasma_energy_over_polarisations_eV": 7.52, "polarisation_of_plasmon_and_onset": "none, as they are those of the mean ε", "lowest_plasmon_eV": 10.9, "interband_onset_eV": null, "reflectance_percent": {"450 nm": 59, "550 nm": 58, "633 nm": 59, "650 nm": 58}, "permittivity_at_633_nm": {"ε1": 4.6, "ε2": 31}, "interband_ε2": {"0.5 eV": 21, "0.75 eV": 23, "1 eV": 21, "1.25 eV": 19, "1.5 eV": 20, "2 eV": 30, "3 eV": 24, "5 eV": 26}, "colour_CIELAB": {"L*": 81, "a*": 1, "b*": 0, "C*": 1}, "sunlight_absorbed_by_an_opaque_piece_percent": 35, "daylight_through_a_10_nm_film_percent": 15, "width_of_hyperbolic_range_eV": 0.0, "absorption_of_a_small_sphere_in_water_um2_per_um3": {"400 to 700 nm": 9.2, "700 to 1350 nm": 4.9}, "mean_interband_ε2_from_800_to_2500_nm": 20}, "structure": {"cell": {"a": 2.734, "b": 5.235, "c": 6.882, "alpha": 78.05, "beta": 82.38, "gamma": 79.99}, "sites": [["W", "2i", 0.0846, 0.0831, 0.1669], ["Mo", "2i", 0.2518, 0.2498, 0.5], ["Mo", "2i", 0.4176, 0.4165, 0.8332]], "relaxed_in": "r²SCAN", "starting_structure": "a calculated one from the Alexandria database"}, "ground_state": {"method": "r²SCAN", "program": "dft", "energy_above_hull_meV_per_atom": 5, "magnetic_order": "none"}, "notes_on_the_results": {"notes": ["The free electrons' plasma energy is 7.85 eV (8.1 at 38° from a, 7.9 at 48° from b and 7.5 nearly perpendicular to the ab plane). The mean ε₁ first rises through zero at 1.50 eV, but with an ε₂ of 22 that is too damped to count as a plasmon. The lowest zero that is sharp, or has little loss, is the plasmon at 10.90 eV.", "Up to 8 eV, the mean ε₂ of the transitions between bands has local peaks of 30 at 2.0 eV and 28 at 4.9 eV. It is already over 1 at 0.3 eV, the lowest energy that is looked at, so no onset is given. A clear window, in which it stays under 1 just above the plasmon, is looked for only where the plasmon lies under 5 eV.", "Between 0.5 and 5 eV, a small sphere of it in water absorbs with its most prominent peak at 1.46 eV, where its cross-section for each volume is 7.2 μm² per μm³ and ε is −2.4 + 21i for the polarisation that absorbs most. By 5 eV that cross-section has risen further, to 19. The sphere's plasmon needs ε₁ near −3.5 and a small ε₂.", "From 4.45 eV to 4.68 eV, ε₁ is negative for one polarisation and positive for another, and that is the widest of several such stretches. But to count as hyperbolic it has to be larger in size than ε₂ in both, and no such range is 0.05 eV wide. Within that stretch it comes nearest at 4.58 eV, where ε is −0.71 + 24i at 42° from a and 0.74 + 25i at 26° from b."]}, "run_times": {"this_property": ["r²SCAN single point with independent-particle optics (6 atoms, 672 k-points, 336-point k-mesh for the optics, 106 bands, k·p interpolation between the k-points): 52 s on 16 vCPUs (Intel Xeon)."]}}